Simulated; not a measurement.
{"material": "amorphous SiO₂/largely crystalline HfO₂ with an oxide layer of 50% Mg and 50% V, at 3.6×10¹⁴ cations/cm²", "family": "thinner and thicker dipole layers between amorphous silica and largely crystalline hafnia", "design": {"dopant": "V", "codopant": "Mg", "share": 50, "cations": 4}, "added_cations_1e14_per_cm2": {"Mg": 1.81, "V": 1.81}, "method": "Learned potentials made this structure. NEP89 quenched the two films, and PET-MAD relaxed them, and then, with every mass set to 25 u, melted the middle of the stack at 5000 K, held it at 3200 K for 4.5 ps, cooled it to 1400 K in 9 ps and then to 100 K, and relaxed it. r²SCAN at 500 eV (PAW, Γ point, dipole correction) then relaxed it for up to 12 steps, towards 0.12 eV/Å. Atoms tagged 0 stayed where the potentials put them, and those tagged 2 moved as one body. The undoped stacks' and crystalline oxides' values were calculated beforehand in the DFT code, with the same PAW files. A threshold shift is the vacuum step of a blank, which is the same stack with a layer of HfO₂, less this stack's. The blank's layer has as many cations as this one. What HSE06 adds to the blank is taken from a blank with eight. No cell was tested for whether bonds still join the silica to the hafnia.", "check_against_measurements": "At this dose the method failed its check. With La, Al and Y, mean shifts from the blank were 0.165 V off, where predicting no shift gives 0.166, though the three came out in the measured order. From the stack with no layer, which wasn't the check's zero, they were 0.05 V off. The measured values were interpolated or scaled from other doses, and the other elements and quantities are unchecked at this one. Measured with Mg alone, in other stacks: −0.2 V (Ritzenthaler et al., ICICDT 2015) and −0.5 V (Sato et al., VLSI Symposium 2008), both at unknown doses. No measured shift was compared for V.", "limits": "There is no silicon channel, gate metal or fixed charge, and the layer was put at the interface by hand. The potentials have no explicit long-range electrostatics. PET-MAD's energies favour large dipoles more than r²SCAN's do, so it probably exaggerates differences between layers. The slab's free faces can set its gap. The melt's height is fixed by an assumed volume for each oxide, which the added thickness mostly repeats.", "note": "This is one small glass. Its step scatters from glass to glass by 0.6 to 1.2 V, depending on the layer, so only the mean of many is a prediction. A state's shares are as the DFT code divides it among the atoms, and another division would give other shares.", "zero_of_the_shifts": "The blank only adds HfO₂ to HfO₂, which should shift nothing, yet its vacuum step lies 0.21 ± 0.05 V from that of the stack with no layer, for an unknown cause. So the zero of these shifts is unsure by about that much, and those from the blank were mostly more negative than the measured ones. This layer's mean shift is negative from the blank and positive from the stack with no layer, so the calculation doesn't show which way it moves a threshold.", "threshold_shift_of_all_cells_V": {"mean": -0.188, "standard_error": 0.069, "cells": 125, "mean_from_the_stack_with_no_layer": 0.022}, "r2SCAN": {"vacuum_step_hafnia_less_silica_eV": -0.516, "slab_gap_eV": 2.024, "highest_filled_state_shares": {"Si": 0.0, "O": 0.95, "Hf": 0.05, "Mg": 0.0, "V": 0.0}, "lowest_empty_state_shares": {"Si": 0.02, "O": 0.3, "Hf": 0.01, "Mg": 0.0, "V": 0.68}, "threshold_shift_V": -0.086, "largest_force_left_eV_per_angstrom": 0.076, "dopants": {"Mg": {"effective_coordination_number": 4.38, "oxygen_bond_angstrom": 2.047, "share_of_its_oxygens_on_Si": 0.12, "share_of_its_oxygens_on_Hf": 0.75}, "V": {"effective_coordination_number": 3.89, "oxygen_bond_angstrom": 1.717, "share_of_its_oxygens_on_Si": 0.5, "share_of_its_oxygens_on_Hf": 0.38}}, "Si_O_Si_bridges": 43, "oxygens_on_one_Si": 10, "O_O_bonds": 0}, "structure_from_the_learned_potentials": {"cell_angstrom": [10.5, 10.5, 28.0], "elements": "Si Si O O O O O Si O O Si O O O Si O O O Si O O Si Si O O O O Si O O O O Si O Si O Si O Si O O O O O Si O Si Si Si O O Si Si O O O O O O Si O O O O O Si O Si Si O Si O O O O Hf O Hf Hf Hf O O O O O O Hf Hf Hf O O O Hf Hf Hf O O O O O Hf O O O O Hf Hf O O Hf O Hf O O O Hf Hf O O O Hf Hf O O Hf O Hf Hf O Hf O Hf O O O O O O O O O O O O O O O Mg Mg V O O O V O", "tags": "00011101010000001100100100011011000111101101111110000000010110110001011022212212211211211212211211212222111122221212121212111122212211111111222211111111111", "positions_angstrom": [[7.484, 8.54, 6.363], [7.099, 0.85, 6.352], [1.597, 6.34, 6.021], [6.926, 7.823, 10.984], [4.998, 6.354, 11.973], [8.305, 10.066, 11.843], [4.735, 9.194, 9.03], [1.998, 10.001, 11.202], [6.748, 2.186, 5.485], [9.718, 1.907, 11.352], [2.865, 2.581, 6.488], [6.34, 3.605, 7.596], [8.898, 7.745, 6.41], [1.711, 3.65, 6.051], [1.023, 4.974, 6.662], [5.766, 0.5, 7.251], [2.433, 5.982, 12.487], [7.489, 5.538, 12.34], [5.43, 6.338, 6.126], [4.28, 2.982, 5.848], [6.466, 2.693, 12.014], [6.027, 9.98, 8.502], [9.657, 0.68, 8.182], [8.985, 5.738, 15.129], [5.428, 6.012, 7.742], [2.886, 7.628, 7.978], [1.308, 4.886, 8.264], [3.892, 5.495, 12.799], [0.691, 6.359, 10.797], [9.919, 5.189, 6.47], [6.607, 10.387, 9.984], [0.066, 4.765, 13.024], [6.574, 5.019, 8.378], [10.076, 2.051, 8.976], [5.82, 3.424, 6.055], [2.53, 0.795, 10.393], [6.89, 9.434, 11.305], [4.096, 3.934, 12.447], [0.822, 6.176, 12.43], [6.456, 7.503, 5.697], [4.321, 2.535, 10.352], [9.88, 4.421, 9.958], [7.07, 8.876, 7.911], [0.361, 7.424, 13.287], [6.489, 6.255, 11.296], [6.42, 5.234, 9.987], [4.684, 4.26, 15.244], [4.865, 2.652, 11.878], [9.567, 0.249, 11.08], [3.097, 2.569, 8.087], [2.08, 8.963, 5.891], [1.762, 10.338, 6.722], [2.645, 7.499, 6.373], [8.332, 1.097, 7.371], [2.472, 10.2, 8.166], [7.482, 9.965, 5.551], [10.321, 6.966, 8.421], [2.404, 8.721, 10.304], [4.007, 6.961, 5.684], [0.346, 5.677, 9.392], [4.375, 1.424, 12.89], [2.395, 1.121, 5.967], [9.45, 10.253, 9.503], [1.586, 3.088, 10.333], [0.201, 0.15, 7.051], [9.241, 6.435, 7.3], [7.943, 5.784, 7.991], [10.452, 2.923, 10.24], [3.154, 8.936, 8.899], [0.46, 10.124, 11.624], [2.853, 2.254, 9.704], [5.884, 4.93, 5.399], [5.794, 4.294, 20.585], [5.796, 7.794, 20.578], [8.321, 0.801, 20.779], [0.356, 7.837, 18.394], [8.318, 7.799, 20.776], [4.537, 0.794, 22.162], [5.886, 1.023, 18.409], [9.787, 4.297, 22.174], [3.067, 7.791, 20.769], [9.612, 7.89, 16.699], [4.599, 2.773, 18.354], [0.546, 0.807, 20.581], [9.442, 0.613, 16.8], [2.273, 4.286, 17.332], [4.538, 4.292, 22.168], [8.541, 2.426, 16.643], [2.861, 9.572, 16.937], [5.827, 2.546, 22.542], [10.343, 3.7, 16.407], [0.543, 4.294, 20.591], [9.787, 7.797, 22.163], [8.299, 6.206, 17.054], [0.502, 4.161, 18.395], [3.388, 2.54, 22.597], [1.81, 9.472, 18.759], [9.698, 2.557, 18.465], [0.579, 9.549, 22.525], [6.916, 1.19, 16.754], [1.955, 9.545, 21.058], [0.545, 7.793, 20.58], [3.071, 0.797, 20.772], [3.388, 9.542, 22.583], [4.86, 4.996, 16.691], [0.233, 0.733, 18.378], [5.911, 4.336, 18.44], [3.771, 2.952, 15.465], [8.637, 6.052, 22.596], [9.79, 0.798, 22.165], [5.798, 0.804, 20.583], [1.951, 2.544, 21.071], [1.09, 5.581, 15.285], [5.826, 9.545, 22.53], [4.117, 0.439, 17.634], [7.203, 6.047, 21.067], [3.012, 2.333, 17.226], [8.318, 4.298, 20.788], [8.806, 3.009, 14.594], [3.388, 6.047, 22.593], [5.792, 7.727, 18.482], [7.206, 9.549, 21.066], [1.707, 2.408, 18.912], [1.765, 6.203, 18.922], [7.522, 3.797, 13.29], [7.01, 2.619, 19.019], [4.536, 7.792, 22.157], [1.951, 6.042, 21.07], [8.64, 9.548, 22.594], [3.142, 6.15, 17.434], [0.577, 6.049, 22.542], [7.203, 2.548, 21.073], [4.531, 6.02, 18.851], [1.727, 7.795, 16.699], [6.707, 9.606, 18.84], [4.19, 8.06, 17.332], [7.084, 6.102, 18.898], [7.061, 7.781, 16.936], [9.724, 9.476, 18.781], [1.678, 0.77, 16.794], [8.639, 2.547, 22.601], [5.827, 6.046, 22.534], [0.579, 2.544, 22.544], [3.067, 4.293, 20.785], [5.747, 9.607, 12.508], [2.852, 9.745, 12.571], [3.97, 9.936, 14.928], [0.319, 7.457, 15.189], [8.327, 9.475, 17.293], [4.305, 10.263, 13.329], [4.052, 5.533, 14.42], [9.83, 5.902, 18.329], [7.51, 4.287, 17.072], [10.295, 4.662, 14.86], [6.104, 3.918, 14.566]]}, "structure_after_r2SCAN": {"cell_angstrom": [10.5, 10.5, 28.0], "elements": "Si Si O O O O O Si O O Si O O O Si O O O Si O O Si Si O O O O Si O O O O Si O Si O Si O Si O O O O O Si O Si Si Si O O Si Si O O O O O O Si O O O O O Si O Si Si O Si O O O O Hf O Hf Hf Hf O O O O O O Hf Hf Hf O O O Hf Hf Hf O O O O O Hf O O O O Hf Hf O O Hf O Hf O O O Hf Hf O O O Hf Hf O O Hf O Hf Hf O Hf O Hf O O O O O O O O O O O O O O O Mg Mg V O O O V O", "tags": "00011101010000001100100100011011000111101101111110000000010110110001011022212212211211211212211211212222111122221212121212111122212211111111222211111111111", "positions_angstrom": [[7.484, 8.54, 6.363], [7.099, 0.85, 6.352], [1.597, 6.34, 6.021], [7.301, 7.932, 10.753], [5.536, 6.578, 11.987], [8.452, 10.192, 11.829], [4.735, 9.194, 9.03], [2.198, 10.138, 11.232], [6.748, 2.186, 5.485], [9.759, 2.06, 11.356], [2.865, 2.581, 6.488], [6.34, 3.605, 7.596], [8.898, 7.745, 6.41], [1.711, 3.65, 6.051], [1.023, 4.974, 6.662], [5.766, 0.5, 7.251], [2.96, 6.262, 12.236], [8.1, 5.683, 11.981], [5.43, 6.338, 6.126], [4.28, 2.982, 5.848], [6.842, 2.927, 11.796], [6.027, 9.98, 8.502], [9.657, 0.68, 8.182], [9.712, 6.268, 14.881], [5.428, 6.012, 7.742], [2.886, 7.628, 7.978], [1.308, 4.886, 8.264], [4.365, 5.743, 12.71], [1.068, 6.46, 10.613], [9.919, 5.189, 6.47], [6.698, 10.459, 9.908], [0.606, 5.064, 12.805], [6.574, 5.019, 8.378], [10.076, 2.051, 8.976], [5.82, 3.424, 6.055], [2.869, 0.856, 10.391], [7.12, 9.495, 11.175], [4.53, 4.168, 12.401], [1.348, 6.458, 12.222], [6.456, 7.503, 5.697], [4.48, 2.806, 10.262], [9.99, 4.491, 10.0], [7.07, 8.876, 7.911], [0.966, 7.794, 12.98], [6.905, 6.375, 11.155], [6.499, 5.27, 9.971], [5.479, 4.664, 15.012], [5.24, 2.912, 11.713], [9.705, 0.381, 11.07], [3.097, 2.569, 8.087], [2.08, 8.963, 5.891], [1.762, 10.338, 6.722], [2.645, 7.499, 6.373], [8.332, 1.097, 7.371], [2.472, 10.2, 8.166], [7.482, 9.965, 5.551], [10.321, 6.966, 8.421], [2.481, 8.815, 10.352], [4.007, 6.961, 5.684], [0.431, 5.729, 9.374], [4.776, 1.594, 12.623], [2.395, 1.121, 5.967], [9.53, 10.279, 9.527], [1.669, 3.056, 10.31], [0.201, 0.15, 7.051], [9.241, 6.435, 7.3], [7.943, 5.784, 7.991], [10.546, 2.974, 10.186], [3.154, 8.936, 8.899], [0.658, 10.407, 11.582], [3.017, 2.334, 9.715], [5.884, 4.93, 5.399], [6.803, 4.82, 20.303], [6.805, 8.32, 20.297], [9.331, 1.326, 20.497], [1.302, 8.321, 18.136], [9.328, 8.324, 20.494], [5.547, 1.32, 21.88], [6.808, 1.517, 18.134], [10.796, 4.822, 21.892], [4.077, 8.317, 20.488], [10.537, 8.386, 16.442], [5.539, 3.265, 18.137], [1.556, 1.333, 20.299], [10.293, 1.157, 16.62], [3.159, 4.779, 16.995], [5.548, 4.818, 21.886], [9.344, 2.948, 16.528], [3.748, 10.042, 16.752], [6.836, 3.072, 22.26], [11.114, 4.196, 16.176], [1.552, 4.82, 20.309], [10.797, 8.323, 21.881], [9.212, 6.734, 16.826], [1.442, 4.683, 18.125], [4.397, 3.066, 22.315], [2.765, 9.947, 18.54], [10.655, 3.085, 18.275], [1.588, 10.074, 22.243], [7.734, 1.714, 16.438], [2.965, 10.07, 20.776], [1.554, 8.319, 20.299], [4.081, 1.323, 20.49], [4.398, 10.068, 22.301], [5.759, 5.43, 16.419], [1.144, 1.26, 18.141], [6.828, 4.849, 18.172], [4.704, 3.285, 15.25], [9.647, 6.578, 22.314], [10.8, 1.324, 21.884], [6.807, 1.33, 20.301], [2.961, 3.07, 20.789], [1.787, 6.011, 14.924], [6.836, 10.071, 22.248], [5.03, 0.919, 17.392], [8.213, 6.572, 20.786], [3.941, 2.787, 17.024], [9.328, 4.823, 20.506], [9.461, 3.478, 14.414], [4.398, 6.573, 22.312], [6.73, 8.249, 18.213], [8.215, 10.074, 20.784], [2.661, 2.947, 18.658], [2.74, 6.7, 18.641], [8.188, 3.954, 12.942], [8.014, 3.108, 18.678], [5.545, 8.317, 21.876], [2.96, 6.567, 20.788], [9.649, 10.073, 22.312], [4.088, 6.636, 17.138], [1.587, 6.575, 22.26], [8.212, 3.074, 20.791], [5.49, 6.519, 18.555], [2.644, 8.249, 16.413], [7.682, 10.124, 18.555], [5.109, 8.558, 17.09], [8.032, 6.634, 18.636], [7.968, 8.287, 16.658], [10.689, 9.968, 18.515], [2.571, 1.257, 16.582], [9.649, 3.072, 22.32], [6.836, 6.571, 22.252], [1.588, 3.07, 22.263], [4.077, 4.819, 20.503], [5.942, 9.602, 12.328], [3.058, 9.964, 12.613], [4.596, 10.287, 14.745], [1.18, 7.918, 14.894], [9.274, 9.965, 17.032], [4.643, 10.471, 13.113], [4.57, 5.853, 14.32], [10.775, 6.421, 18.089], [8.374, 4.843, 16.814], [10.932, 5.109, 14.636], [6.831, 4.433, 14.185]]}, "run_times": ["melt and quench of 2 cells with the learned potential PET-MAD, 64 runs (155 atoms): 1,816 to 5,618 s each on 4 vCPUs (AMD EPYC, Intel Xeon).", "r²SCAN relaxation, 128 runs (155 atoms): 90 to 798 s each on 16 vCPUs (AMD EPYC, Intel Xeon).", "HSE06 single point, 4 runs (155 atoms): 434 to 780 s each on 16 vCPUs (AMD EPYC)."]}